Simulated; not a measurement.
{"formula": "HoAl3(BO3)4", "space_group": "R32", "property": "piezoelectric response", "method": {"name": "r²SCAN, from the Berry phases and stresses of strained cells, the Born charges and the vibrations at Γ, at 0 K", "program": "our DFT code", "known_error": "In our tests of r²SCAN on three crystals like wurtzite, d₃₃ was 2 to 20% from the measured one, and a soft crystal's coefficients, or those whose electrons' and atoms' parts largely cancel, can be much further off; none of those tests used our PAW files with 4f in the core."}, "notes": ["The coefficients are the independent ones of one domain, in Voigt's notation, with x along a and y in the plane of a and b. e is for a held strain, and d for a free crystal. Both change sign in the inverted crystal.", "The remaining notes are on the crystal's structure and ground state.", "Ho is calculated as trivalent, with its 4f electrons held in the core, so their moment and levels are left out. Its PAW file is pslibrary's, regenerated with an added f projector that was set by agreement with VASP.", "The gap in r²SCAN is usually too narrow, but the 4f levels that are left out, above all Pr's and Tb's, can really lie inside a wide gap, and make the real one narrower still."], "values": {"largest_longitudinal_e_C_per_m2": 0.94, "largest_longitudinal_d_pC_per_N": 5.5, "largest_shear_d_pC_per_N": 12.4, "size_of_hydrostatic_d_pC_per_N": 0.0, "largest_longitudinal_g_mV_m_per_N": 55.7, "largest_thickness_coupling_k2_percent": 2.4, "largest_shear_thickness_coupling_k2_percent": 10.7, "largest_clamped_film_e31f_C_per_m2": 1.53, "largest_harvesting_figure_GPa": 26.7, "e_C_per_m2": {"e11": 0.94, "e14": -0.34}, "d_pC_per_N": {"d11": 5.5, "d14": -8.2}, "elastic_constants_GPa": {"C11": 423, "C12": 214, "C13": 99.6, "C33": 280, "C44": 75.9, "C14": 26.0}}, "structure": {"cell": {"a": 9.276, "c": 7.208}, "sites": [["Ho", "3a", 0, 0, 0], ["Al", "9d", 0.5556, 0, 0], ["B", "3b", 0, 0, 0.5], ["B", "9e", 0.4433, 0, 0.5], ["O", "9e", 0.5916, 0, 0.5], ["O", "9e", 0.8512, 0, 0.5], ["O", "18f", 0.033, 0.2164, 0.1872]], "relaxed_in": "r²SCAN", "starting_structure": "a measured one from the Crystallography Open Database"}, "ground_state": {"method": "r²SCAN", "program": "our DFT code", "energy_above_hull_meV_per_atom": 0, "magnetic_order_without_4f_moments": "none"}, "notes_on_the_results": {"notes": ["The longitudinal e is largest in size along a, at +0.94 C/m². Of that, −0.25 comes from the electrons with the atoms held, and +1.19 from the atoms' shifts, to which the vibration at 104 cm⁻¹ (56% Ho, 29% O and 10% Al, by kinetic energy) gives +0.93.", "A plate's most nearly longitudinal thickness vibration has a coupling k² of up to 2.4%, with the plate's normal along a. Along it, the static permittivity with the cell held is 9.7, and the stiffness against stretching is 423 GPa. A shear thickness vibration's k² is up to 10.7%, with the normal along (x, y, z) = (0.00, −0.95, 0.31). Its motion is along (x, y, z) = (1.00, 0.00, 0.00), with an e of 0.95 C/m² in size and a stiffness at zero field of 86.4 GPa. The static permittivity along that normal is 9.8.", "In a film that its substrate holds in the plane, the transverse coefficient e₃₁,f, which is the charge on its faces for a stretch in the plane, is up to 1.53 C/m² in size, with the film's normal along a. With that normal, e₃₁,f is −1.53 C/m² for a stretch along (x, y, z) = (0.00, 0.96, 0.29), against −0.10 for one across that. Of the −1.53, +0.37 comes from the electrons with the atoms held, and −1.90 from the atoms' shifts, to which the vibration at 104 cm⁻¹ (56% Ho, 29% O and 10% Al, by kinetic energy) gives −1.51. The harvesting figure e₃₁,f²/ε is up to 26.7 GPa, with the normal along a, where the film's relative permittivity is 9.9.", "In size, the largest longitudinal d is 5.5 pC/N, along a. The largest voltage coefficient g of a plate with electrodes on its faces, which is d over the free crystal's permittivity, both along its normal, is 55.7 mV m/N, along a. The largest shear coefficient of any cut is 12.4 pC/N in size, with the field along (x, y, z) = (0.00, −0.95, 0.31), and the shear in a plane that contains the field. The crystal isn't polar, so an equal pressure on all sides gives no polarisation."]}, "run_times": {"this_property": ["Our DFT code, r²SCAN DFPT Γ-point phonons, permittivity and Born charges with their ground state (20 atoms, 4×4×4 k-mesh): 4.5 min on 16 vCPUs (AMD EPYC).", "Our DFT code, r²SCAN single point with Berry-phase polarisation, 5 runs (20 atoms, 5×5×5 k-mesh): 14 to 25 s each on 4 vCPUs (AMD EPYC), summing to 1.8 min.", "Together these used 79 vCPU-minutes."]}}